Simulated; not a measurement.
{"formula": "V3Cr3C", "space_group": "Fd-3m", "property": "relaxed structure and formation energy", "method": {"name": "r²SCAN", "program": "dft", "known_error": "On alloys and other crystals with few anions or none in our tests, it missed measured formation enthalpies by 0.05 eV per atom and volumes by 1.5% on average. Its competing phases and elements may have used any of our builds. Put on one zero, their energies agreed within 0.13 meV per atom in nine of ten, but about one magnetic run in fifty ended in another state."}, "notes": ["A learned potential took the relaxation's first steps, and DFT finished it. No distortion of lower symmetry was looked for, except any that an order of spins or orbitals brings, so the crystal may be unstable against one.", "The hull is built from a list of measured and predicted phases of these elements, in the same method. Most of those were relaxed by a learned potential and then loosely by DFT, which in a few left the potential's cell as it was.", "In our tests the cohesive energies of 22 transition metals missed by 0.4 eV per atom on average, and a compound carries its elements' errors in proportion.", "A label such as Cr1 counts that element's sites, in the structure's order.", "The formation energy is relative to bcc V, antiferromagnetic bcc Cr and graphite.", "Our list of phases has no other structure of this formula, so none was compared.", "r²SCAN puts the magnetic metals Cr, Fe and Co too low in energy beside many of their compounds, so one that has been made can seem unstable, most of all where that element is among its competing phases. In our tests, the formation energies of CoSb, Co₂P, Zr₂Co, HfCo₂, FeGe, FeSi and Cr₃Si lay about 0.1 to 0.2 eV per atom above measured ones, but those of Pt's alloys with Cr or Fe (CrPt₃, FePt, FePt₃ and Fe₃Pt) lay about as far below."], "caution": "Some of these results are doubtful; see the notes after them.", "structure": {"origin_choice": 2, "cell": {"a": 10.861}, "sites": [["V", "48f", 0.4363, 0.125, 0.125], ["Cr", "16c", 0, 0, 0], ["Cr", "32e", 0.2083, 0.2083, 0.2083], ["C", "16d", 0.5, 0.5, 0.5]], "relaxed_in": "r²SCAN", "before_relaxation": {"source": "a calculated one from the Alexandria database", "space_group": "Fd-3m", "origin_choice": 2, "cell": {"a": 10.933}, "sites": [["V", "48f", 0.4366, 0.125, 0.125], ["Cr", "16c", 0, 0, 0], ["Cr", "32e", 0.2084, 0.2084, 0.2084], ["C", "16d", 0.5, 0.5, 0.5]]}}, "values": {"formation_energy_eV_per_atom": -0.092, "energy_above_hull_meV_per_atom": 154, "cohesive_energy_eV_per_atom": 4.68, "band_gap_eV": 0.0, "states_at_fermi_level_per_eV_per_atom": 0.24, "unenhanced_sommerfeld_coefficient_mJ_per_K2_per_mol_of_atoms": 0.57, "density_g_per_cm3": 6.65, "volume_Å3_per_atom": 11.44, "magnetic_order": "none", "dimensions_of_bonding": 3, "is_polar": false, "nearest_neighbours_Å": {"V–C": 2.04, "Cr–Cr": 2.35}, "neighbours": {"V": "2 C at 2.04 Å (140° apart), 6 Cr (2 at 2.57 and 4 at 2.79 Å) and 8 V (4 at 2.87 and 4 at 2.90 Å)", "Cr1": "6 Cr at 2.35 Å and 6 V at 2.79 Å [icosahedron]", "Cr2": "6 Cr (3 at 2.35 and 3 at 2.56 Å) and 6 V (3 at 2.57 and 3 at 2.79 Å) [icosahedron]", "C": "6 V at 2.04 Å [CV₆ octahedron]"}, "lowest_mixture_of_other_formulas": [{"formula": "V2C", "space_group": "Pnma", "share_of_atoms": 0.429, "formation_energy_eV_per_atom": -0.572, "structure_is_by_analogy": true}, {"formula": "Cr", "share_of_atoms": 0.429}, {"formula": "V", "share_of_atoms": 0.143}], "energy_above_that_mixture_meV_per_atom": 154}, "notes_on_the_results": {"notes": ["The states at the Fermi level are averaged over about 0.1 eV. Its bands overlap so little that this average may be what gives it most of them, so they and the Sommerfeld coefficient are only rough.", "The V₂C in the mixture lies 9 meV per atom below a measured form, which is in space group Pbcn (COD 1533881).", "No lower state came from starting with parallel or opposed spins.", "It has no gap, as the valence and conduction bands overlap, by at least 0.20 eV."]}, "run_times": {"relaxation_and_ground_state": ["The learned potential PET-OMat, first guess at the structure, which DFT may not use (28 atoms): 13 s on 4 vCPUs (Intel Xeon).", "r²SCAN single point, 11 runs: from 15 s (28 atoms, 3×3×3 k-mesh, spin-polarised) to 7.5 min (56 atoms, 64 k-points, spin-polarised, light settings) on 4 vCPUs, summing to 20 min.", "r²SCAN single point, 9 runs: from 14 s (28 atoms, 5×5×5 k-mesh, spin-polarised, light settings) to 82 s (56 atoms, 64 k-points, spin-polarised, light settings) on 16 vCPUs, summing to 5.5 min.", "r²SCAN relaxation (28 atoms, 5×5×5 k-mesh, 4 steps): 22 s on 16 vCPUs (Intel Xeon).", "r²SCAN relaxation (28 atoms, 5×5×5 k-mesh, spin-polarised, 9 steps): 61 s on 4 vCPUs (AMD EPYC 9R45).", "r²SCAN relaxation (28 atoms, 5×5×5 k-mesh, spin-polarised, 9 steps): 6 s on one H100 GPU.", "r²SCAN single point (28 atoms, 5×5×5 k-mesh, spin-polarised, light settings): 2.4 min on 4 vCPUs (Intel Xeon).", "r²SCAN single point, 2 runs (28 atoms, 5×5×5 k-mesh, spin-polarised, light settings): 1.9 to 8.8 min each on 16 vCPUs (Intel Xeon).", "r²SCAN single point with band energies, 2 runs (28 atoms, 5×5×5 k-mesh): 10 s (bands at 47 k-points) and 53 s (bands at 109 k-points) on 16 vCPUs (Intel Xeon).", "r²SCAN single point with band energies (28 atoms, 5×5×5 k-mesh, bands at 9 k-points): 3 s on one H100 GPU.", "r²SCAN single point with band energies (28 atoms, 5×5×5 k-mesh, bands at 7 k-points): 59 s on 4 vCPUs (AMD EPYC 7R43).", "Together these used 6.3 vCPU-hours and 9 s of an H100."]}}